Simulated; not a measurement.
{"formula": "Hf6PdIn2", "space_group": "P-62m", "property": "optical response and colour of a metal", "method": {"name": "r²SCAN", "program": "dft", "known_error": "In our tests on 21 metals, its reflectance near 633 nm missed the measured one by 4 percentage points in the median, but by 19 to 28 in copper, TiN and AuAl₂, and in an earlier test by 38 in VN."}, "notes": ["The spectrum is that of independent particles, without local fields or spin–orbit coupling. The free electrons' damping isn't calculated, but taken as 0.1 eV. The transitions between bands are smeared by 0.1 eV, and their lifetimes, which would smooth peaks and dips, are left out.", "A reflectance is a flat surface's at normal incidence, and the colour is that of its mirror reflection in daylight. They and ε are means over polarisations. The film is free-standing and has that mean ε, and the sunlight is AM1.5G. The sphere is far smaller than the wavelength, and a value for a range is a mean over photon energy.", "The lowest plasmon is taken as the first energy at which ε₁ rises through zero with an ε₂ under 2, or under 5 if that zero is sharp. The strongest peak of energy loss can lie far higher. Over 8 eV ε₁ often grazes zero, so the plasmon can be many eV wide, and another zero could have counted. Its energy hasn't been tested against measurement."], "caution": "Some of these results are doubtful; see the notes after them.", "values": {"unscreened_plasma_energy_of_free_electrons_eV": 3.67, "least_unscreened_plasma_energy_over_polarisations_eV": 1.74, "polarisation_of_plasmon_and_onset": "along c", "lowest_plasmon_eV": 14.66, "interband_onset_eV": null, "reflectance_percent": {"450 nm": 51, "550 nm": 52, "633 nm": 51, "650 nm": 51}, "permittivity_at_633_nm": {"ε1": 3.2, "ε2": 20}, "interband_ε2": {"0.5 eV": 45, "0.75 eV": 32, "1 eV": 21, "1.25 eV": 19, "1.5 eV": 21, "2 eV": 20, "3 eV": 12, "5 eV": 9.2}, "colour_CIELAB": {"L*": 77, "a*": -2, "b*": 1, "C*": 2}, "sunlight_absorbed_by_an_opaque_piece_percent": 45, "daylight_through_a_10_nm_film_percent": 23, "width_of_hyperbolic_range_eV": 0.0, "absorption_of_a_small_sphere_in_water_um2_per_um3": {"400 to 700 nm": 16, "700 to 1350 nm": 5.8}, "mean_interband_ε2_from_800_to_2500_nm": 26}, "structure": {"cell": {"a": 8.087, "c": 3.39}, "sites": [["Hf", "3f", 0.3932, 0, 0], ["Hf", "3g", 0.7407, 0, 0.5], ["Pd", "1a", 0, 0, 0], ["In", "2d", "1/3", "2/3", 0.5]], "relaxed_in": "r²SCAN", "starting_structure": "a guess, made by putting other elements into a known structure and scaling its cell"}, "ground_state": {"method": "r²SCAN", "program": "dft", "energy_above_hull_meV_per_atom": 17, "magnetic_order": "none"}, "notes_on_the_results": {"notes": ["The free electrons' plasma energy is 3.67 eV (1.7 across c and 5.9 along c). The plasmon is given for light polarised along c, where the crystal conducts best. That polarisation's ε₁ first rises through zero at 1.77 eV, but with an ε₂ of 15 that is too damped to count as a plasmon. The lowest zero that is sharp, or has little loss, is the plasmon at 14.66 eV.", "For light polarised along c, the ε₂ of the transitions between bands is already over 1 at 0.3 eV, the lowest energy that is looked at, so no onset is given. A clear window, in which it stays under 1 just above the plasmon, is looked for only where the plasmon lies under 5 eV.", "At 633 nm, depending on the polarisation, it reflects 53% across c and 49% along c, a contrast of 4 points.", "The absorption of a small sphere of it in water has no strong, clear peak between 0.5 and 5 eV, but rises to 52 μm² per μm³ by 5 eV. The sphere's plasmon needs ε₁ near −3.5 and a small ε₂.", "From 0.43 eV to 1.77 eV, ε₁ is negative for one polarisation and positive for another, and that is the widest of several such stretches. But to count as hyperbolic it has to be larger in size than ε₂ in both, and no such range is 0.05 eV wide. Within that stretch it comes nearest at 1.30 eV, where ε is 11 + 22i across c and −7.6 + 15i along c.", "Its free electrons move almost only along one direction. Such a metal often opens a gap by a Peierls distortion, which needs a larger cell or less symmetry than the relaxation allows."]}, "run_times": {"this_property": ["r²SCAN single point with independent-particle optics (9 atoms, 351 k-points, 193 bands, k·p interpolation between the k-points): 3.4 min on 4 vCPUs (Intel Xeon)."]}}